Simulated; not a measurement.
{"material": "AlN/In₀.₀₆₂₅Al₀.₂₅Ga₀.₆₈₇₅N on AlN(0001)", "family": "junctions of wurtzite nitrides and oxides", "design": {"substrate": "AlN", "face": "0001", "first": "AlN", "second": "In0.0625Al0.25Ga0.6875N"}, "junction": "AlN/In₀.₀₆₂₅Al₀.₂₅Ga₀.₆₈₇₅N on AlN(0001)", "substrate": "AlN", "face": "0001", "method": "VASP. Each layer is strained to the substrate's lattice and relaxed in r²SCAN+rVV10. Its band edges are HSE06's, plus the shift that spin–orbit coupling gives the valence edge in r²SCAN. A superlattice of the two, relaxed in r²SCAN, lines them up. An alloy's conduction edge is the centre of its lowest unfolded valley.", "check_against_measurements": {"summary": "Against ten measured wurtzite junctions, all with GaN or ZnO as one side, changes in the barrier for holes were worse than predicting none. That comes from ScAlN on GaN, which missed a second-hand value (Jin et al., 2020, as quoted by Lonergan et al., 2026) by 0.79 eV. Our DFT code gives the same barrier within 0.01, and the cause is unchecked. Scandium was left out of these rules after that was seen. The other nine missed by 0.07 on average, where their measured barriers average only 0.11 and none is over 0.25, so they miss the bar too. Of four barriers for electrons, two came out at about half the measured value, and one at over twice it. Larger barriers are unchecked, and the gaps weren't scored.", "properties": {"barrier for electrons": {"bar": "missed, with only four measured junctions against the six needed, which were 0.18 eV off on barriers that average 0.33", "least_change_taken_as_resolved": "0.35 eV"}, "barrier for holes": {"bar": "missed, with an error in a change of 0.25 eV, or 0.09 without one junction with scandium, where predicting no change has 0.17 and the bar is half of that", "least_change_taken_as_resolved": "0.35 eV"}}, "failed": {"barrier for holes, counting one junction with scandium, which was then left out of the family": "an error in a change of 0.25 eV, against a bar of 0.09 and 0.17 for predicting no change"}}, "limits": "The atoms are at rest and the interfaces abrupt. Each layer is taken as coherent and uniform, whether or not it could be grown so. This method's gaps are mostly too small, by up to about 0.3 eV in cubic III–V compounds, 0.5 in cubic II–VI ones and 0.9 in ZnO, so it can close a narrow gap that is really open. On this polar face the layers' polarisation gives them fields. The barriers are the steps at the interfaces, without those. An alloy's small cell can split its top valence bands without any strain, which lifts its valence edge. The small cell also mixes the valleys, so the conduction edge can lie 0.3 eV above the cell's lowest level, and is then uncertain by about 0.1. The line-up is the mean over two cuts of the alloy's cell, of which the first is shown.", "definition": "A barrier is the step in energy that a carrier meets in passing from the first layer into the second, as the mean of the superlattice's two interfaces. For electrons it is the second layer's conduction edge less the first's, and for holes the first layer's valence edge less the second's.", "barriers_eV": {"HSE06": {"electrons": -1.333, "holes": -0.75}, "HSE06 with spin–orbit coupling": {"electrons": -1.333, "holes": -0.75}}, "alignment_as_calculated": "of type I, with both carriers in the second layer", "fields_along_0001_in_the_superlattices_layers_MV_per_cm": [5.5, -5.2], "first_layer": {"material": "AlN", "cell": "four atoms", "unstrained_a_by_Vegards_law_A": 3.102, "mean_strain_in_plane_percent": 0.0, "strain_along_growth_axis_percent": 0.0, "mean_tensile_stress_in_plane_GPa": 0.0, "mean_bond_lengths_A": {"Al–N": 1.888}, "band_gap_eV": {"HSE06": 5.637, "HSE06 with spin–orbit coupling": 5.636}, "HSE06_valleys_above_conduction_edge_eV": {"Γ": [-0.0], "U": [0.67, 0.67, 0.67], "K": [0.71], "M": [1.55, 1.55, 1.55]}, "r2SCAN_splitting_of_top_two_valence_bands_eV": 0.223, "structure_before_relaxing": {"cell_A": [[3.102, 0.0, 0.0], [-1.551, 2.686, 0.0], [0.0, 0.0, 4.97]], "symbols": ["Al", "N", "Al", "N"], "positions_A": [[-0.0, 1.791, 1.242], [-0.0, 1.791, 3.106], [1.551, 0.895, 3.728], [1.551, 0.895, 0.621]]}, "structure_after_relaxing": {"cell_A": [[3.102, 0.0, 0.0], [-1.551, 2.686, 0.0], [0.0, 0.0, 4.97]], "symbols": ["Al", "N", "Al", "N"], "positions_A": [[0.0, 1.791, 1.226], [-0.0, 1.791, 3.123], [1.551, 0.895, 3.711], [1.551, 0.895, 0.638]]}}, "second_layer": {"material": "In0.0625Al0.25Ga0.6875N", "cell": "one special quasirandom structure of 32 atoms", "unstrained_a_by_Vegards_law_A": 3.184, "mean_strain_in_plane_percent": -2.58, "strain_along_growth_axis_percent": 1.5, "mean_tensile_stress_in_plane_GPa": -12.3, "mean_bond_lengths_A": {"Al–N": 1.875, "Ga–N": 1.927, "In–N": 2.071}, "band_gap_eV": {"HSE06": 3.553, "HSE06 with spin–orbit coupling": 3.553}, "HSE06_valleys_above_conduction_edge_eV": {"Γ": [0.0], "U": [1.8, 1.79, 1.79], "K": [2.24], "M": [2.97, 2.99, 2.96]}, "r2SCAN_splitting_of_top_two_valence_bands_by_strain_and_the_cells_low_symmetry_eV": 0.032, "structure_before_relaxing": {"cell_A": [[6.204, 0.0, 0.0], [-3.102, 5.373, 0.0], [0.0, 0.0, 10.487]], "symbols": ["Al", "N", "Ga", "N", "Ga", "N", "In", "N", "Ga", "N", "Ga", "N", "Al", "N", "Ga", "N", "Ga", "N", "Ga", "N", "Ga", "N", "Al", "N", "Ga", "N", "Ga", "N", "Al", "N", "Ga", "N"], "positions_A": [[-0.0, 1.791, 1.311], [-0.0, 1.791, 3.277], [1.551, 0.895, 3.933], [1.551, 0.895, 0.655], [-0.0, 1.791, 6.554], [-0.0, 1.791, 8.521], [1.551, 0.895, 9.176], [1.551, 0.895, 5.899], [-1.551, 4.477, 1.311], [-1.551, 4.477, 3.277], [-0.0, 3.582, 3.933], [-0.0, 3.582, 0.655], [-1.551, 4.477, 6.554], [-1.551, 4.477, 8.521], [-0.0, 3.582, 9.176], [-0.0, 3.582, 5.899], [3.102, 1.791, 1.311], [3.102, 1.791, 3.277], [4.653, 0.895, 3.933], [4.653, 0.895, 0.655], [3.102, 1.791, 6.554], [3.102, 1.791, 8.521], [4.653, 0.895, 9.176], [4.653, 0.895, 5.899], [1.551, 4.477, 1.311], [1.551, 4.477, 3.277], [3.102, 3.582, 3.933], [3.102, 3.582, 0.655], [1.551, 4.477, 6.554], [1.551, 4.477, 8.521], [3.102, 3.582, 9.176], [3.102, 3.582, 5.899]]}, "structure_after_relaxing": {"cell_A": [[6.204, 0.0, 0.0], [-3.102, 5.373, 0.0], [0.0, 0.0, 10.479]], "symbols": ["Al", "N", "Ga", "N", "Ga", "N", "In", "N", "Ga", "N", "Ga", "N", "Al", "N", "Ga", "N", "Ga", "N", "Ga", "N", "Ga", "N", "Al", "N", "Ga", "N", "Ga", "N", "Al", "N", "Ga", "N"], "positions_A": [[-0.024, 1.8, 1.346], [-0.017, 1.803, 3.235], [1.539, 0.904, 3.936], [1.52, 0.913, 0.852], [-0.012, 1.796, 6.542], [-0.116, 1.816, 8.462], [1.551, 0.881, 9.238], [1.548, 0.861, 5.895], [-1.549, 4.452, 1.37], [-1.554, 4.467, 3.301], [0.009, 3.583, 3.959], [-0.004, 3.542, 0.645], [-1.549, 4.464, 6.513], [-1.546, 4.376, 8.374], [-0.007, 3.579, 9.154], [0.013, 3.622, 5.906], [3.131, 1.802, 1.355], [3.11, 1.802, 3.294], [4.657, 0.89, 3.95], [4.69, 0.919, 0.596], [3.114, 1.793, 6.539], [3.221, 1.813, 8.466], [4.657, 0.898, 9.158], [4.655, 0.846, 5.881], [1.551, 4.484, 1.295], [1.55, 4.48, 3.242], [3.089, 3.591, 3.971], [3.109, 3.583, 0.62], [1.549, 4.48, 6.562], [1.549, 4.518, 8.473], [3.111, 3.583, 9.141], [3.089, 3.624, 5.916]]}}, "superlattice_before_relaxing": {"cell_A": [[6.204, 0.0, 0.0], [-3.102, 5.373, 0.0], [0.0, 0.0, 30.629]], "symbols": ["Al", "N", "Al", "N", "Al", "N", "Al", "N", "Al", "N", "Al", "N", "Al", "N", "Al", "N", "Al", "N", "Al", "N", "Al", "N", "Al", "N", "Al", "N", "Al", "N", "Al", "N", "Al", "N", "Al", "N", "Al", "N", "Al", "N", "Al", "N", "Al", "N", "Al", "N", "Al", "N", "Al", "N", "Al", "N", "Ga", "N", "Ga", "N", "In", "N", "Ga", "N", "Ga", "N", "Al", "N", "Ga", "N", "Ga", "N", "Ga", "N", "Ga", "N", "Al", "N", "Ga", "N", "Ga", "N", "Al", "N", "Ga", "N", "Al", "N", "Ga", "N", "Ga", "N", "Ga", "N", "Ga", "N", "Ga", "N", "Ga", "N", "Ga", "N"], "positions_A": [[-0.0, 1.791, 1.226], [-0.0, 1.791, 3.123], [1.551, 0.895, 3.711], [1.551, 0.895, 0.638], [-0.0, 1.791, 6.196], [-0.0, 1.791, 8.093], [1.551, 0.895, 8.681], [1.551, 0.895, 5.608], [-0.0, 1.791, 11.166], [-0.0, 1.791, 13.063], [1.551, 0.895, 13.651], [1.551, 0.895, 10.578], [-1.551, 4.477, 1.226], [-1.551, 4.477, 3.123], [-0.0, 3.582, 3.711], [-0.0, 3.582, 0.638], [-1.551, 4.477, 6.196], [-1.551, 4.477, 8.093], [-0.0, 3.582, 8.681], [-0.0, 3.582, 5.608], [-1.551, 4.477, 11.166], [-1.551, 4.477, 13.063], [-0.0, 3.582, 13.651], [-0.0, 3.582, 10.578], [3.102, 1.791, 1.226], [3.102, 1.791, 3.123], [4.653, 0.895, 3.711], [4.653, 0.895, 0.638], [3.102, 1.791, 6.196], [3.102, 1.791, 8.093], [4.653, 0.895, 8.681], [4.653, 0.895, 5.608], [3.102, 1.791, 11.166], [3.102, 1.791, 13.063], [4.653, 0.895, 13.651], [4.653, 0.895, 10.578], [1.551, 4.477, 1.226], [1.551, 4.477, 3.123], [3.102, 3.582, 3.711], [3.102, 3.582, 0.638], [1.551, 4.477, 6.196], [1.551, 4.477, 8.093], [3.102, 3.582, 8.681], [3.102, 3.582, 5.608], [1.551, 4.477, 11.166], [1.551, 4.477, 13.063], [3.102, 3.582, 13.651], [3.102, 3.582, 10.578], [-0.024, 1.8, 16.256], [-0.017, 1.803, 18.145], [1.539, 0.904, 18.846], [1.52, 0.913, 15.763], [-0.012, 1.796, 21.452], [-0.116, 1.816, 23.372], [1.551, 0.881, 24.149], [1.548, 0.861, 20.806], [-1.549, 4.452, 16.28], [-1.554, 4.467, 18.212], [0.009, 3.583, 18.869], [-0.004, 3.542, 15.556], [-1.549, 4.464, 21.423], [-1.546, 4.376, 23.284], [-0.007, 3.579, 24.065], [0.013, 3.622, 20.817], [3.131, 1.802, 16.265], [3.11, 1.802, 18.205], [4.657, 0.89, 18.86], [4.69, 0.919, 15.506], [3.114, 1.793, 21.45], [3.221, 1.813, 23.376], [4.657, 0.898, 24.069], [4.655, 0.846, 20.791], [1.551, 4.484, 16.206], [1.55, 4.48, 18.152], [3.089, 3.591, 18.881], [3.109, 3.583, 15.531], [1.549, 4.48, 21.472], [1.549, 4.518, 23.384], [3.111, 3.583, 24.051], [3.089, 3.624, 20.827], [-0.024, 1.8, 26.736], [-0.017, 1.803, 28.624], [1.539, 0.904, 29.326], [1.52, 0.913, 26.242], [-1.549, 4.452, 26.759], [-1.554, 4.467, 28.691], [0.009, 3.583, 29.349], [-0.004, 3.542, 26.035], [3.131, 1.802, 26.744], [3.11, 1.802, 28.684], [4.657, 0.89, 29.339], [4.69, 0.919, 25.985], [1.551, 4.484, 26.685], [1.55, 4.48, 28.631], [3.089, 3.591, 29.36], [3.109, 3.583, 26.01]]}, "superlattice_after_relaxing": {"cell_A": [[6.204, 0.0, 0.0], [-3.102, 5.373, 0.0], [0.0, 0.0, 30.629]], "symbols": ["Al", "N", "Al", "N", "Al", "N", "Al", "N", "Al", "N", "Al", "N", "Al", "N", "Al", "N", "Al", "N", "Al", "N", "Al", "N", "Al", "N", "Al", "N", "Al", "N", "Al", "N", "Al", "N", "Al", "N", "Al", "N", "Al", "N", "Al", "N", "Al", "N", "Al", "N", "Al", "N", "Al", "N", "Al", "N", "Ga", "N", "Ga", "N", "In", "N", "Ga", "N", "Ga", "N", "Al", "N", "Ga", "N", "Ga", "N", "Ga", "N", "Ga", "N", "Al", "N", "Ga", "N", "Ga", "N", "Al", "N", "Ga", "N", "Al", "N", "Ga", "N", "Ga", "N", "Ga", "N", "Ga", "N", "Ga", "N", "Ga", "N", "Ga", "N"], "positions_A": [[-0.0, 1.793, 1.241], [-0.001, 1.794, 3.128], [1.55, 0.899, 3.729], [1.545, 0.901, 0.635], [-0.001, 1.794, 6.218], [-0.001, 1.794, 8.105], [1.551, 0.898, 8.706], [1.55, 0.898, 5.616], [0.0, 1.792, 11.194], [0.0, 1.792, 13.079], [1.549, 0.898, 13.688], [1.551, 0.897, 10.593], [-1.553, 4.484, 1.232], [-1.552, 4.482, 3.123], [-0.003, 3.586, 3.729], [0.001, 3.583, 0.651], [-1.552, 4.48, 6.218], [-1.552, 4.48, 8.106], [-0.0, 3.585, 8.707], [-0.002, 3.585, 5.616], [-1.55, 4.481, 11.197], [-1.548, 4.48, 13.086], [-0.0, 3.579, 13.686], [-0.0, 3.584, 10.594], [3.097, 1.792, 1.235], [3.1, 1.793, 3.124], [4.651, 0.899, 3.729], [4.653, 0.897, 0.653], [3.101, 1.794, 6.218], [3.101, 1.794, 8.105], [4.652, 0.898, 8.706], [4.652, 0.899, 5.616], [3.102, 1.791, 11.197], [3.102, 1.789, 13.086], [4.656, 0.899, 13.688], [4.653, 0.897, 10.594], [1.548, 4.48, 1.245], [1.548, 4.481, 3.131], [3.101, 3.585, 3.726], [3.096, 3.586, 0.658], [1.55, 4.48, 6.216], [1.551, 4.48, 8.105], [3.101, 3.584, 8.709], [3.101, 3.585, 5.614], [1.55, 4.48, 11.198], [1.549, 4.48, 13.087], [3.103, 3.582, 13.675], [3.102, 3.584, 10.598], [0.002, 1.792, 16.227], [0.003, 1.792, 18.127], [1.545, 0.897, 18.845], [1.518, 0.915, 15.58], [-0.012, 1.793, 21.433], [-0.116, 1.813, 23.363], [1.552, 0.876, 24.12], [1.551, 0.856, 20.808], [-1.549, 4.477, 16.236], [-1.55, 4.475, 18.185], [0.006, 3.577, 18.842], [-0.001, 3.542, 15.575], [-1.547, 4.457, 21.407], [-1.544, 4.369, 23.275], [-0.003, 3.576, 24.044], [0.012, 3.617, 20.803], [3.102, 1.791, 16.238], [3.102, 1.793, 18.189], [4.662, 0.892, 18.83], [4.688, 0.917, 15.578], [3.119, 1.79, 21.429], [3.223, 1.809, 23.366], [4.658, 0.894, 24.046], [4.658, 0.845, 20.775], [1.551, 4.476, 16.227], [1.552, 4.474, 18.168], [3.098, 3.586, 18.854], [3.105, 3.581, 15.554], [1.552, 4.476, 21.442], [1.55, 4.515, 23.367], [3.111, 3.579, 24.028], [3.095, 3.619, 20.814], [-0.025, 1.797, 26.708], [-0.021, 1.801, 28.602], [1.537, 0.906, 29.293], [1.519, 0.911, 26.223], [-1.549, 4.452, 26.734], [-1.555, 4.469, 28.675], [0.002, 3.578, 29.322], [-0.002, 3.541, 26.026], [3.131, 1.798, 26.716], [3.11, 1.799, 28.664], [4.655, 0.897, 29.326], [4.69, 0.914, 25.972], [1.551, 4.483, 26.67], [1.548, 4.482, 28.633], [3.092, 3.586, 29.333], [3.107, 3.582, 25.999]]}, "run_times": ["r²SCAN+rVV10 relaxation of a strained layer in VASP, 2 runs (4 to 32 atoms): 98 to 1,095 s each on 16 vCPUs (AMD EPYC, Intel Xeon).", "r²SCAN and HSE06 levels of a strained layer in VASP, 2 runs (4 to 32 atoms): 66 to 1,959 s each on 16 vCPUs (AMD EPYC).", "r²SCAN levels of a strained layer, without and with spin–orbit coupling, in VASP, 2 runs (4 to 32 atoms): 37 to 1,375 s each on 16 vCPUs (AMD EPYC, Intel Xeon).", "r²SCAN relaxation of the superlattice in VASP, 2 runs (96 atoms): 2,146 to 2,215 s each on 60 vCPUs (AMD EPYC)."]}